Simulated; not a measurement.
{"formula": "Tb2SiCl2", "space_group": "P-3m1", "property": "point defect", "of": {"defect": "B on Si's site"}, "method": {"name": "HSE06 supercell at one k-point, with the atoms held where r²SCAN+rVV10 left them after a search in PBEsol, and corrected for its size", "program": "VASP 6.6.1, with our DFT code for the band gap and the permittivities, and pydefect 0.10.1 for the correction", "known_error": "Only two deep acceptors' levels were checked, which were 0.06 and 0.13 eV deeper than measured; those tests had no host whose gap r²SCAN closes."}, "notes": ["Charges from +1 to −1 were calculated, in a supercell of 50 atoms whose images lie 10.7 Å apart. There, at one mean-value k-point, away from Γ, VASP relaxed eight defect structures with PBEsol, and then, with r²SCAN+rVV10, the best at each charge that the defect held. A relaxation stops, often at its first step in the second functional, once it is predicted to gain under 4 meV more in the first or 8 meV in the second, and that gain is counted. One that runs out of steps may have up to 50 meV left. The size correction (after Kumagai and Oba) uses a static permittivity of 6 to 36 by axis, from our DFT code's perturbation theory with r²SCAN. That functional gives this crystal next to no gap, so the permittivity is a rough one, from a coarse k-mesh that avoids the points of high symmetry.", "A shallow level's depth isn't the hybrid's own, since the model takes its mass and permittivity from the study in r²SCAN.", "The remaining notes are on the crystal's structure and ground state.", "Tb is calculated as trivalent, with its 4f electrons held in the core, so their moment and levels are left out. Its PAW file is pslibrary's, regenerated with an added f projector that was set by agreement with VASP."], "caution": "Some of these results are doubtful; see the notes after them.", "structure": {"cell": {"a": 4.056, "c": 9.167}, "sites": [["Tb", "2d", "1/3", "2/3", 0.1772], ["Si", "1a", 0, 0, 0], ["Cl", "2d", "1/3", "2/3", 0.6533]], "relaxed_in": "r²SCAN+rVV10", "starting_structure": "a calculated one from the Open Quantum Materials Database"}, "values": {"host_band_gap_eV": 0.19, "stable_charges": [0, -1], "transition_levels": [{"charges": "0/-1", "above_valence_band_eV": 0.03, "below_conduction_band_eV": 0.16, "kind": "shallow acceptor"}]}, "ground_state": {"method": "r²SCAN+rVV10", "program": "our DFT code", "energy_above_hull_meV_per_atom": 0, "magnetic_order_without_4f_moments": "none"}, "notes_on_the_results": {"notes": ["VASP then ran HSE06 on two of the defect's structures and on the perfect cell, with the atoms held. Those are the states that were stable in r²SCAN or might become so, and the hybrid hasn't tested any other charge. The valence-band top is the perfect cell's highest level, moved by r²SCAN's step from its k-point to the true top, and the gap of 0.2 eV is HSE06's by our DFT code. The 4f electrons of Tb are held in the core, so any band edge, level or trapping that they would bring is left out.", "As the Fermi level rises through the gap, the defect's charge goes from 0 to −1. (0/−1) is shallow: no deeper state of its hole was found, and a hydrogen-like model with a calculated band mass of 0.86 free-electron masses binds it by roughly 0.03 eV. No positive state was found to be stable in the gap.", "Counting from the valence-band top, the study from r²SCAN+rVV10's energies, in the same gap, has (0/−1) shallow, about 0.03 eV from the valence-band top by a hydrogen-like model.", "At a charge of −1, it has 6 Tb at 2.67 Å, where Si had 6 Tb at 2.85 Å.", "With so narrow a gap in r²SCAN the bands are far from parabolic, so the band mass is rough, and so is a shallow level's depth. Only the nearest neighbours are listed, so longer bonds may be left out.", "In r²SCAN+rVV10 the crystal's bands meet or nearly do, so its step to the valence-band top is rough.", "The remaining notes are on the crystal's structure and ground state.", "The ground state's bands, in r²SCAN+rVV10, touch or overlap only slightly, and that functional can close a real gap."]}, "run_times": {"this_property": ["Our DFT code, r²SCAN single point, 2 runs (5 atoms): 5 s (72 k-points) and 11 s (882 k-points) on 4 vCPUs (Intel Xeon).", "Our DFT code, r²SCAN single point with band energies, 3 runs (5 atoms): from 5 s (196 k-points, bands at 4 k-points) to 18 s (450 k-points, bands at 207 k-points) on 4 vCPUs (Intel Xeon), summing to 30 s.", "Our DFT code, r²SCAN single point with band energies (5 atoms, 450 k-points, bands at 640 k-points): 15 s on 16 vCPUs (Intel Xeon).", "Our DFT code, HSE06 single point (5 atoms, 144 k-points): 20 s on 16 vCPUs (Intel Xeon).", "Our DFT code, HSE06 single point with band energies (5 atoms, 144 k-points, bands at 6 k-points): 51 s on 16 vCPUs (Intel Xeon).", "Our DFT code, r²SCAN DFPT permittivity and Born charges with their ground state (5 atoms, 81 k-points): 1.9 min on 4 vCPUs (Intel Xeon).", "Our DFT code, r²SCAN DFPT Γ-point phonons with their ground state (5 atoms, 81 k-points): 2.8 min on 4 vCPUs (Intel Xeon).", "pydefect, finite-size charge corrections, 8 runs: 2 s each on 4 vCPUs (AMD EPYC), summing to 16 s.", "Its runs, timed or not, include those on the perfect crystal, and the semilocal search for the defect's structures."]}}